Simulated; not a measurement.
{"reaction": "[CrF₃(H₂O)₃] + e⁻ ⇌ [CrF₃(H₂O)₂]⁻ + H₂O", "what": "Reduction of Cr(III) with 3 × fluoride, at a net charge of 0, to Cr(II), with no proton", "ligand": {"name": "fluoride", "as_a_neutral_molecule": "HF", "SMILES_without_its_movable_protons,_and_with_its_donors_numbered": "[F-:1]"}, "about": "An equilibrium in water at 25 °C and infinite dilution, of the sort that decides what wet etches, cleans and polishes dissolve and keep in solution. A complex here has one central atom, and is given in its lowest form found, with whatever number of bound waters that has. Ions and ligands are crossed to fill series, so many of these species would really precipitate, polymerise or react further, or form too slowly to be seen, and none of that is considered.", "series": ["Reduction of M(III) with 3 × fluoride, at a net charge of 0, to M(II), with no proton", "Reduction of Cr(III) with 3 × L, at a net charge of 0, to Cr(II), with no proton", "Reduction of Cr(III) with n × fluoride, at a net charge of +3 − n, to Cr(II), with no proton", "Reduction of Cr(III) with 3 × fluoride, at a net charge of q, to Cr(II), with no proton"], "method": {"solvent": "There are two models of the water, both inside a continuum. The fuller one gives each solute 12 explicit outer waters, beyond any that are bound to its centre. The other has no outer waters. The continuum has no hydrogen bonds, and hydrates small or highly charged ions too weakly, so without outer waters a reaction that neutralises charge is often too favourable by many powers of ten.", "structures": "The learned potential OrbMol-v2, with a cheap continuum and corrections from DFT, searched the number of bound waters, the donors, the protons' places, the shape and the conformation. The lowest forms were then relaxed in B3LYP-D4 by PySCF, in C-PCM water with SMD's radii, with def2-SVP on H to F, def2-TZVP on heavier atoms (less the main groups' f functions), and diffuse functions on N, chalcogens and halogens. They were ranked by their free energy in ωB97M-V, the main method, less 8 kJ/mol for each bound water, which is our estimate of its gain from outer waters. The lowest was given outer waters, as were any close second and any likely form with one or two more bound waters, which may last only among outer ones. The lowest of those was then taken, by that method and the potential's vibrations, or by DFT's own where those were in doubt. It's used in every method. The model with no outer waters uses the form from which that cluster was begun, which needn't be its own lowest. Except under its clusters, a species is described below as it is with no outer waters.", "outer_waters": "The learned potential searched about 250 arrangements of the outer waters on that form, and B3LYP-D4 relaxed the whole of the likeliest cluster in which the solute keeps its protons and ligands. Its vibrations are from one-sided differences of DFT's forces, less the potential's estimate of their anharmonic error. A solute X has the chemical potential of X(H₂O)₁₂, less that of (H₂O)₁₂ at a twelfth of the liquid's concentration. One minimum so stands for the liquid's many arrangements. Bound waters may come off as it relaxes, which leaves more than 12 outer ones, and those further ones are subtracted at water's own chemical potential. The solute's conformation isn't searched again among the waters, so it may keep an inner hydrogen bond that they would really open. A free ligand, or an ion with only water's ligands, usually has the mean of two or three independent searches. Any CCSD(T) value with outer waters is ωB97M-V's, plus what CCSD(T) changes in the reaction without them, in which each proton is for this counted as H₃O⁺ less H₂O. There is none if a species has another form among the waters.", "free_energies": "All methods share the terms for nuclear motion: a rigid rotor with B3LYP-D4's unscaled harmonic vibrations, from differences of its forces, with Grimme's free-rotor entropy for modes under about 100 cm⁻¹. Small imaginary wavenumbers, which waters' nearly free turns often give, count as real. The terms include the spin's multiplicity and the symmetry number, which for a complex and its clusters is that of its donors on the nearest ideal polyhedron, halved if it's chiral and its ligand isn't. A linear complex has the whole molecule's, if that is larger. Other forms, conformers and orbital degeneracy aren't counted. Solutes are at 1 mol/L, and water is the pure liquid.", "stand_ins": "So it searched again, with a closed-shell element standing in for the centre, for the forms and outer waters of [CrF₃(H₂O)₂]⁻. DFT relaxed both results with the real element, and the second was taken if it was clearly lower or a new form.", "energies": "Final energies are single points by PySCF, in the def2-TZVPD basis with density fitting, in SMD's continuum of water at 25 °C, with SMD18's radii for Br and I and at least 2 Å for each metal. Elements past Kr have def2's scalar-relativistic core potentials, and there is no other relativity, no spin–orbit coupling and no counterpoise correction. The second continuum is C-PCM, with 1.2 times the van der Waals radii (1.32 Å for H, and at least 2.4 Å for metals) and no surface tensions. The values in a vacuum are on the same structures. There most ions with two or more negative charges don't bind their last electrons, which only the basis holds in. Open shells are unrestricted. Several fillings of the centre's open shell were tried where its levels lie close.", "water": "With outer waters, a water molecule's chemical potential is the step from (H₂O)₁₂ to (H₂O)₁₃, by the means of about 16 searches of each. Without them, it's that of one molecule in the continuum, at 55.34 mol/L.", "protons": "With outer waters, the proton's chemical potential is calculated, as the step from (H₂O)₁₂ to H⁺(H₂O)₁₂. Without them it isn't calculated: its hydration free energy is −1112.5 kJ/mol, which Tissandier and colleagues derived from measurements (as given by Kelly, Cramer and Truhlar, J. Phys. Chem. B 111, 408).", "electrons": "The electron is at the standard hydrogen electrode, with H₂ gas at 1 bar calculated in the same method.", "properties": "Charges, spins and Wiberg's bond orders are of ωB97M-V's orbitals in SMD, in intrinsic atomic orbitals that are built on the free atoms' Hartree–Fock orbitals. The frontier levels are that calculation's too, where the lowest empty one is often a diffuse state, and the dipole is about the centre of mass.", "tests": "Of 464 species that were searched again with twice the starts, 13 came out over 14 kJ/mol lower with outer waters, which is 2.5 powers of ten in a constant, and 13 as much higher. The largest fall was 25 kJ/mol. Of 925 searches of outer waters on ions that had several, 1 ended over 25 kJ/mol above their middle one, or the lower of two. Such a stray is left out, but wouldn't be noticed in a complex with a ligand, which nearly always has only one. In 189 reactions with no outer waters, ωB97M-V/def2-QZVPPD was 2.9 kJ/mol from the main method on average (4.2% of their free energies' mean size). In 189 reactions with no outer waters, ωB97M-V by Psi4 was 0.9 kJ/mol from the main method on average (1.3% of their free energies' mean size).", "runs": "The runs below include those on rival forms, whose warnings needn't apply to the forms that are used."}, "doubts": ["Some of these results are doubtful; see the notes after them."], "results": [{"model": "with 12 outer waters", "equation": "[CrF₃(H₂O)₃] + e⁻ ⇌ [CrF₃(H₂O)₂]⁻ + H₂O", "known_error": "Against 76 potentials that were measured, or follow from measured constants, ωB97M-V's values with 12 outer waters were 0.20 V off on average (34% of their mean size), with a mean error of +0.12. The other methods' average misses were: PBE0-D3(BJ) 0.19, r²SCAN-D4 0.31, CCSD(T) 0.08 (on 12). Between like-charged cases that differ only in the ion or the ligand, the 104 changes were off by 35% of their measured mean size, and 96% of the 83 of 0.2 V or more had the right sign. Within one oxidation state, the 46 changes were off by 14% of their measured mean size, and 100% of the 35 of 0.2 V or more had the right sign. The check of ωB97M-V, whose marks were 0.3 V, 50% and 85%, was passed. For the 5 with this case's charges, the mean error was +0.05, with a standard deviation of 0.33. For the 4 with this ion, the mean error was −0.08. Too few have this ligand to give an error for those.", "scatter": "Independent searches of one solute's outer waters scatter by about 6 kJ/mol, which here is a standard deviation of about 0.08 in the value.", "standard potential against the hydrogen electrode, in V": {"ωB97M-V": -0.77, "PBE0-D3(BJ)": -0.64, "r²SCAN-D4": -1.13}, "agreement": "The 3 methods agree in sign, and span 0.49, or 64% of ωB97M-V's value. They share the structures and the model of the water, whose errors aren't in that spread."}, {"model": "with no outer waters", "equation": "[CrF₃(H₂O)₃] + e⁻ ⇌ [CrF₃(H₂O)₂]⁻ + H₂O", "known_error": "Against 76 potentials that were measured, or follow from measured constants, ωB97M-V's values with no outer waters were 0.47 V off on average (83% of their mean size), with a mean error of +0.43. The other methods' average misses were: PBE0-D3(BJ) 0.36, r²SCAN-D4 0.27, LC-ωPBE-D3(BJ) 0.44, CCSD(T) 0.29 (on 12). Between like-charged cases that differ only in the ion or the ligand, the 104 changes were off by 29% of their measured mean size, and 99% of the 83 of 0.2 V or more had the right sign. Within one oxidation state, the 46 changes were off by 18% of their measured mean size, and 100% of the 35 of 0.2 V or more had the right sign. The check of ωB97M-V, whose marks were 0.3 V, 50% and 85%, was missed. For the 5 with this case's charges, the mean error was +0.32, with a standard deviation of 0.23. For the 4 with this ion, the mean error was +0.47. Too few have this ligand to give an error for those.", "standard potential against the hydrogen electrode, in V": {"ωB97M-V": -0.71, "PBE0-D3(BJ)": -0.82, "r²SCAN-D4": -1.29, "LC-ωPBE-D3(BJ)": -0.71}, "agreement": "The 4 methods agree in sign, and span 0.58, or 82% of ωB97M-V's value. They share the structures and the model of the water, whose errors aren't in that spread.", "in_another_continuum": {"ωB97M-V in C-PCM": -0.65}}], "free_energy's_parts_kJ_per_mol, with H₂ as the reductant": {"ωB97M-V energy in a vacuum": 1485.3, "ωB97M-V SMD solvation": -233.4, "the protons' cited hydration": -1112.5, "B3LYP-D4 nuclear motion, with spin and symmetry": -70.5, "total with no outer waters": 68.9, "ωB97M-V change to the model with outer waters": 5.2, "total with 12 outer waters": 74.1}, "species": [{"species": "[CrF₃(H₂O)₃]", "spin": "quartet", "spins_tried": ["quartet"], "ωB97M-V_⟨S²⟩": 3.762, "coordination_number": 6, "shape": "octahedral", "opposite_each_other": ["F and F", "F and H₂O", "H₂O and H₂O"], "bonds_to_the_centre": [{"donor": "F", "B3LYP-D4_lengths_Å": [1.861, 1.878, 1.881], "ωB97M-V_bond_orders": [0.51, 0.46, 0.46]}, {"donor": "H₂O", "B3LYP-D4_lengths_Å": [2.054, 2.054, 2.087], "ωB97M-V_bond_orders": [0.3, 0.3, 0.26]}], "ωB97M-V_charges_e": {"Cr": 1.61, "F, on average": -0.7, "H₂O, on average": 0.16}, "ωB97M-V_spin_on_the_centre": 2.84, "most_positive_proton": {"on": "O", "ωB97M-V_charge_e": 0.441, "B3LYP-D4_bond_length_Å": 0.973}, "ωB97M-V_levels_eV": {"highest filled": -10.216, "lowest empty": 0.575}, "ωB97M-V_dipole_D": 9.14, "ωB97M-V_SMD_solvation_energy_kJ_per_mol": -183.1, "B3LYP-D4_zero_point_energy_kJ_per_mol": 212.8, "symmetry_number": 2, "searched": {"relaxations by the learned potential": 352, "constitutions ranked by DFT": 10, "forms that DFT began to relax": 9}, "B3LYP-D4_harmonic_wavenumbers_cm⁻¹": "116i 113 132 143 144 158 167 184 192 228 236 238 338 367 404 453 482 505 518 526 545 637 679 716 1573 1578 1582 3731 3732 3739 3802 3803 3813", "B3LYP-D4_atoms_Å": "Cr 0.000 0.000 0.000; F 1.774 0.521 0.209; F 0.139 -1.396 1.253; F -0.357 1.333 -1.274; O -0.579 1.274 1.503; O -1.980 -0.604 -0.265; O 0.505 -1.305 -1.503; H -0.914 0.837 2.305; H -1.243 1.944 1.264; H -2.592 0.089 -0.565; H -2.399 -1.023 0.505; H 0.988 -2.095 -1.204; H 1.039 -0.924 -2.222", "its_clusters_with_outer_waters": [{"hydrogen_bonds_given_to_the_outer_waters": 6, "hydrogen_bonds_taken_from_them": 4, "ωB97M-V_charge_on_them_e": 0.24, "B3LYP-D4_bonds_to_the_centre_Å": {"F": [1.891, 1.9, 1.913], "H₂O": [2.017, 2.033, 2.043]}, "ωB97M-V_chemical_potential_less_that_with_no_outer_waters_kJ_per_mol": -47.0}], "the_first_cluster's_B3LYP-D4_atoms_Å": "Cr 0.000 0.000 0.000; F 1.698 0.748 -0.367; F 0.838 -1.398 1.001; F -0.876 1.380 -0.969; O -0.139 1.114 1.707; O -1.816 -0.837 0.365; O 0.122 -1.153 -1.651; H -0.311 0.615 2.552; H -0.816 1.829 1.641; H -2.590 -0.206 0.378; H -1.901 -1.368 1.202; H -0.334 -2.027 -1.530; H 1.066 -1.401 -1.906; O -2.043 -2.188 2.695; H -1.550 -1.568 3.286; H -2.937 -2.262 3.062; O -2.052 2.862 0.834; H -2.040 3.830 0.789; H -1.640 2.532 -0.002; O -0.439 -0.364 3.940; H -0.566 0.065 4.800; H 0.474 -0.756 3.947; O 4.214 -2.221 -0.182; H 3.936 -2.963 0.376; H 4.071 -1.416 0.379; O -0.165 -3.802 1.414; H 0.287 -2.948 1.215; H -0.941 -3.494 1.928; O 3.712 0.062 1.267; H 3.332 -0.273 2.098; H 2.936 0.342 0.724; O 1.983 -1.409 3.380; H 2.011 -2.377 3.560; H 1.607 -1.372 2.470; O -3.901 0.851 0.501; H -4.437 0.648 1.283; H -3.430 1.687 0.719; O 2.506 -2.028 -2.351; H 3.112 -2.096 -1.573; H 2.212 -2.953 -2.527; O 1.749 -4.209 3.453; H 1.042 -4.190 2.768; H 1.328 -4.594 4.237; O 1.401 -4.558 -2.663; H 0.549 -4.335 -2.221; H 1.161 -4.799 -3.571; O -0.824 -3.679 -1.263; H -1.737 -3.931 -1.466; H -0.699 -3.845 -0.296"}, {"species": "[CrF₃(H₂O)₂]⁻", "spin": "quintet", "spins_tried": ["quintet"], "ωB97M-V_⟨S²⟩": 6.007, "coordination_number": 5, "shape": "square pyramidal", "opposite_each_other": ["F and F", "F and H₂O"], "bonds_to_the_centre": [{"donor": "F", "B3LYP-D4_lengths_Å": [1.95, 1.955, 1.956], "ωB97M-V_bond_orders": [0.36, 0.34, 0.34]}, {"donor": "H₂O", "B3LYP-D4_lengths_Å": [2.134, 2.56], "ωB97M-V_bond_orders": [0.21, 0.08]}], "ωB97M-V_charges_e": {"Cr": 1.24, "F, on average": -0.8, "H₂O, on average": 0.07}, "ωB97M-V_spin_on_the_centre": 3.86, "most_positive_proton": {"on": "O", "ωB97M-V_charge_e": 0.43, "B3LYP-D4_bond_length_Å": 0.971}, "ωB97M-V_levels_eV": {"highest filled": -7.499, "lowest empty": 0.59}, "ωB97M-V_dipole_D": 13.4, "ωB97M-V_SMD_solvation_energy_kJ_per_mol": -385.7, "B3LYP-D4_zero_point_energy_kJ_per_mol": 135.4, "symmetry_number": 1, "searched": {"relaxations by the learned potential": 352, "constitutions ranked by DFT": 14, "forms that DFT began to relax": 18}, "other_forms": [{"form": "[CrF₃(H₂O)]⁻", "spin": "quintet", "shape": "square planar", "donors": {"F": 3, "H₂O": 1}, "free_energy_above_it_with_no_outer_waters_kJ_per_mol": {"ωB97M-V": -4.2, "PBE0-D3(BJ)": -9.2, "r²SCAN-D4": -7.0, "LC-ωPBE-D3(BJ)": -8.8}}], "B3LYP-D4_harmonic_wavenumbers_cm⁻¹": "24 65 79 89 103 129 163 177 196 208 242 290 308 355 408 452 467 552 1563 1572 3753 3763 3831 3842", "B3LYP-D4_atoms_Å": "Cr 0.000 0.000 0.000; F -0.782 0.799 -1.605; F -0.331 1.578 1.097; F 0.931 -0.951 1.433; O -2.208 -1.160 0.580; O 0.559 -1.630 -1.259; H -2.738 -1.323 -0.215; H 0.664 -2.498 -0.837; H -2.060 -2.042 0.956; H 0.009 -1.778 -2.045", "its_clusters_with_outer_waters": [{"hydrogen_bonds_given_to_the_outer_waters": 4, "hydrogen_bonds_taken_from_them": 7, "ωB97M-V_charge_on_them_e": -0.2, "B3LYP-D4_bonds_to_the_centre_Å": {"F": [1.977, 1.986, 1.987], "H₂O": [2.099, 2.485]}, "ωB97M-V_chemical_potential_less_that_with_no_outer_waters_kJ_per_mol": -57.9}], "the_first_cluster's_B3LYP-D4_atoms_Å": "Cr 0.000 0.000 0.000; F -0.880 0.586 -1.682; F -0.170 1.801 0.797; F 1.081 -0.573 1.564; O -2.194 -0.875 0.771; O 0.422 -1.842 -0.913; H -2.591 -1.097 -0.095; H 1.010 -2.410 -0.360; H -2.032 -1.743 1.217; H -0.351 -2.414 -1.168; O -2.007 0.203 4.423; H -1.564 1.016 4.059; H -2.054 0.350 5.380; O -2.710 2.498 -2.224; H -3.538 2.008 -2.040; H -2.001 1.830 -2.077; O -0.095 -1.655 3.701; H 0.363 -1.190 2.962; H -0.776 -1.013 4.015; O -1.561 -3.219 2.049; H -0.997 -2.735 2.710; H -0.931 -3.684 1.478; O -4.876 0.909 -1.302; H -4.678 1.026 -0.335; H -5.840 0.953 -1.394; O -0.717 2.335 3.369; H -0.472 2.101 2.442; H -1.348 3.083 3.273; O -1.712 -3.368 -1.622; H -2.040 -3.827 -0.834; H -2.340 -2.620 -1.759; O -3.001 -1.002 -1.998; H -3.777 -0.423 -1.828; H -2.223 -0.395 -2.000; O -2.280 3.312 0.385; H -2.500 3.202 -0.569; H -1.453 2.782 0.504; O 2.107 -2.927 0.970; H 1.708 -3.605 1.536; H 1.813 -2.065 1.355; O -3.953 1.232 1.245; H -3.335 0.467 1.227; H -3.384 2.005 1.022; O -2.560 4.423 2.871; H -3.428 4.187 3.231; H -2.593 4.142 1.928"}], "notes_on_the_results": {"doubts": ["[CrF₃(H₂O)₃]: It has an imaginary wavenumber of 116i cm⁻¹, which was counted as real, so it may not be a minimum."]}, "run_times": ["a search by a learned potential (OrbMol-v2, with a cheap continuum), with single points by B3LYP-D4 in C-PCM water in PySCF, 2 runs (3 to 13 atoms): 18 to 135 s each on 8 vCPUs (AMD EPYC, Intel Xeon).", "relaxation of the likeliest forms by B3LYP-D4 in C-PCM water, in PySCF, 5 runs (13 atoms): 115 to 658 s each on 8 vCPUs (AMD EPYC).", "a search by a learned potential (OrbMol-v2, with a cheap continuum), with single points and forces by B3LYP-D4 in C-PCM water in PySCF, 2 runs (13 atoms): 171 to 276 s each on 8 vCPUs (AMD EPYC).", "relaxation of the likeliest forms by B3LYP-D4 in C-PCM water, in PySCF (3 atoms): 17 s on 4 vCPUs (AMD EPYC).", "vibrations by B3LYP-D4 in C-PCM water, in PySCF, 4 runs (2 to 10 atoms): 5 to 176 s each on 4 vCPUs (AMD EPYC).", "def2-TZVPD single points in PySCF, in four functionals in SMD water, and in ωB97M-V also in C-PCM and a vacuum, 9 runs (2 to 13 atoms): 5 to 310 s each on 4 vCPUs (AMD EPYC, Intel Xeon).", "vibrations by B3LYP-D4 in C-PCM water, in PySCF (13 atoms): 202 s on 16 vCPUs (Intel Xeon).", "a search of outer waters by a learned potential (OrbMol-v2, with a cheap continuum), 4 runs (43 to 49 atoms): 542 to 1,305 s each on 32 vCPUs (AMD EPYC, Intel Xeon).", "relaxation with outer waters by B3LYP-D4 in C-PCM water, in PySCF, 7 runs (43 to 49 atoms): 850 to 1,307 s each on 16 vCPUs (AMD EPYC).", "def2-TZVPD single points in PySCF, in three functionals in SMD water, 4 runs (43 to 49 atoms): 705 to 1,602 s each on 16 vCPUs (AMD EPYC, Intel Xeon).", "vibrations with outer waters by B3LYP-D4 in C-PCM water, in PySCF, 10 runs (43 to 49 atoms): 1,089 to 3,235 s each on 32 vCPUs (AMD EPYC, Intel Xeon).", "a search by a learned potential (OrbMol-v2, with a cheap continuum and a closed-shell stand-in for the centre), with single points and forces by B3LYP-D4 in C-PCM water in PySCF (13 atoms): 182 s on 8 vCPUs (AMD EPYC).", "a search for forms with more bound waters by a learned potential (OrbMol-v2, with a cheap continuum), with single points by B3LYP-D4 in C-PCM water in PySCF (13 atoms): 42 s on 8 vCPUs (Intel Xeon).", "a search of outer waters by a learned potential (OrbMol-v2, with a cheap continuum), with a closed-shell stand-in for the centre, 3 runs (43 to 49 atoms): 1,033 to 1,215 s each on 32 vCPUs (AMD EPYC, Intel Xeon).", "relaxation by B3LYP-D4 in C-PCM water, in PySCF (2 atoms): 17 s on 4 vCPUs (AMD EPYC)."]}